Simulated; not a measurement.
{"title": "On MgCl₂(10-14), one Mg atom takes 1 NH₂ in exchange for the surface's halide", "sort": "ligand exchange", "process": "A model of a step in thermal atomic layer etching. Materials and reagents are varied systematically, so this pair needn't be a known or workable etch.", "surface": "MgCl₂(10-14). The reacting atom is one of the top Mg atoms, chosen for its low coordination. It starts with 5 Cl as neighbours, of which no Cl is terminal.", "notation": "Each energy is that of its equation's right side less the left, so it's negative where energy is released. What isn't in square brackets is a gas.", "series": [{"series": "On chlorides, heavier halides and chlorinated surfaces, a metal atom takes 1 NH₂ in exchange for the surface's halide", "what_changes": "the surface", "here": "MgCl₂(10-14)"}, {"series": "On the (10-14) face of a dichloride of the CdCl₂ type, a metal atom takes 1 NH₂ in exchange for the surface's halide", "what_changes": "the compound", "here": "MgCl₂"}, {"series": "On MgCl₂(10-14), one Mg atom takes 1 of an anionic ligand in exchange for the surface's halide", "what_changes": "the ligand", "here": "NH₂"}, {"series": "On MgCl₂(10-14), one Mg atom takes one NH₂ after another", "what_changes": "their number", "here": 1}], "method": {"slab": "The slab was cut from the crystal, at r²SCAN+rVV10's lattice, as a stoichiometric and nonpolar one whose ending the learned potential PET-MAD chose. Both its sides were relaxed in r²SCAN+rVV10 before its lowest atoms were held. For this record DFT relaxed all but the 18 held atoms of the slab's 72 (Mg₂₄Cl₄₈), in a periodic cell of 13.03 by 13.03 Å at 113° (1.56 nm²) that is 27.5 Å high.", "dft": "Plane-wave PAW DFT in our DFT code, with a cutoff of 570 eV (around which the plane waves fade out), the Γ point alone, Gaussian smearing of 0.02 eV and a dipole correction. Each gas is one molecule in a box, at the same cutoff. Structures were converged on r²SCAN+rVV10's own forces, to 0.03 eV/Å unless a doubt says otherwise, by our optimiser, in which a learned potential only chooses the next point. Each energy is then a single point with a search for lower electronic states, magnetic ones included. The values in HSE06-D3(BJ), rev-vdW-DF2, RPBE and ωB97M-V are such single points on r²SCAN+rVV10's structures, and not those methods' own minima or saddles. RPBE has no dispersion term, so can put a state that dispersion binds, as it does a large adsorbed molecule, far too high.", "search": "Each changed surface was searched with the potential PET-MAD-S 1.6, learned from r²SCAN without spin, with D3(BJ) added, in 144 to 480 relaxations from random starts, short hot dynamics, ligands placed anew and hops of anions. Only forms in which every ligand is whole and bonded to the reacting atom, and no other metal atom has moved by over 1.6 Å, were counted. Those counts include a deeper search, from new starts and with more moves of anions, for the surface without its Mg atom and 2 Cl. The vacancy was also searched without the limit on moves, which gained 0.1 eV at most. Molecules' shapes and spins were searched with the learned potential OrbMol-v2. DFT relaxed the lowest one or few of each, and its own lowest is given. A lower form may exist.", "crystal": "The bulk crystal is MgCl₂ in the space group R-3m, relaxed in r²SCAN+rVV10, with a 7×7×7 mesh of k-points."}, "known_errors": ["This sort missed our check against the temperatures at which chlorosilanes and TiCl₄ begin to etch fluoride powders, which tests only an order. Over 17 cases, the energy of an atom's whole removal from one flat face in r²SCAN+rVV10 put 28 of 38 like pairs (74%) in the measured order, where the mark was 75% and chance gives 50%. Those cases rest on seven slabs, and no other ligand or sort of surface was tested.", "A search with twice the effort and another seed led DFT to a form of one of the changed surfaces over 0.1 eV lower in 11 of 46 repeated cases (by up to 1.33 eV). Those repeats were made without any deeper search. On halides, slabs with 1.5 to 2.1 times the atoms changed 12 cases' energies by 0.076 eV on average (2.1% of their mean size), and by at most 0.22. VASP, on the same structures and where it found the same total moments, changed 26 cases' energies by 0.035 eV on average (1.3% of their mean size), and by at most 0.18. A finer k-mesh changed 24 cases' energies by 0.007 eV on average (0.2% of their mean size), and by at most 0.08.", "With two or more ligands on the atom, one search alone can miss a far lower form. ", "Molecules and crystals passed our check of the changes between like cases, against measured or tabulated enthalpies, which include the vibrations that these energies lack. r²SCAN+rVV10's mean errors, with their shares of the enthalpies' mean size, were 0.17 eV (5%) for 19 sublimations of halides, 0.10 eV (9%) for 13 gaseous dimers and adducts, 0.31 eV (33%) for 9 gas reactions that each exchange two to four F for Cl (half of it from InF₃ alone) and 0.33 eV (35%) for 4 reactions that form gaseous acetylacetonates. In the first two groups its values mostly lie above the enthalpies. On r²SCAN+rVV10's structures the four shares were 4, 8, 50 and 52% in HSE06-D3(BJ); 11, 10, 39 and 46% in rev-vdW-DF2; 43, 42, 41 and 53% in RPBE; 4, 5, 35 and 24% in ωB97M-V.", "Energies are electronic ones, extrapolated to no smearing, with no zero-point, thermal or entropy terms and no spin–orbit coupling. They hold for this slab and coverage, and the slab's size wasn't varied for this case.", "These are differences between minima. No barrier was calculated, nor any decomposition of the ligands, and each gas is the one written molecule, though some would condense or form larger ones."], "values": [{"quantity": "energy to take up the last ligand from its acid", "definition": "[the starting surface] + NH₃ → [the surface with 1 NH₂ on its Mg atom and 1 Cl fewer] + HCl", "eV": {"r²SCAN+rVV10": 1.0, "HSE06-D3(BJ)": 1.01, "rev-vdW-DF2": 0.91, "RPBE": 0.91, "ωB97M-V": 0.97}, "agreement": "The 4 methods with dispersion agree on the sign, and span 0.10 eV, or 10% of r²SCAN+rVV10's value. RPBE, without dispersion, has the same sign as r²SCAN+rVV10."}, {"quantity": "energy for the atom to leave with its ligands", "definition": "[the surface with 1 NH₂ on its Mg atom and 1 Cl fewer] → [the surface without its Mg atom and 2 Cl] + MgCl(NH₂)", "eV": {"r²SCAN+rVV10": 3.89, "HSE06-D3(BJ)": 3.97, "rev-vdW-DF2": 3.57, "RPBE": 2.52, "ωB97M-V": 3.89}, "agreement": "The 4 methods with dispersion agree on the sign, and span 0.40 eV, or 10% of r²SCAN+rVV10's value. RPBE, without dispersion, has the same sign as r²SCAN+rVV10."}, {"quantity": "energy for the atom to leave as its plain halide", "definition": "[the starting surface] → [the surface without its Mg atom and 2 Cl] + MgCl₂", "eV": {"r²SCAN+rVV10": 3.39, "HSE06-D3(BJ)": 3.48, "rev-vdW-DF2": 3.07, "RPBE": 1.98, "ωB97M-V": 3.39}, "agreement": "The 4 methods with dispersion agree on the sign, and span 0.41 eV, or 12% of r²SCAN+rVV10's value. RPBE, without dispersion, has the same sign as r²SCAN+rVV10."}, {"quantity": "energy of the whole removal from this site", "definition": "[the starting surface] + NH₃ → [the surface without its Mg atom and 2 Cl] + MgCl(NH₂) + HCl", "eV": {"r²SCAN+rVV10": 4.9, "HSE06-D3(BJ)": 4.99, "rev-vdW-DF2": 4.48, "RPBE": 3.44, "ωB97M-V": 4.86}, "agreement": "The 4 methods with dispersion agree on the sign, and span 0.51 eV, or 10% of r²SCAN+rVV10's value. RPBE, without dispersion, has the same sign as r²SCAN+rVV10."}, {"quantity": "energy of the whole removal from the bulk crystal", "definition": "[one Mg atom's share of the bulk crystal] + NH₃ → MgCl(NH₂) + HCl", "eV": {"r²SCAN+rVV10": 4.22, "HSE06-D3(BJ)": 4.29, "rev-vdW-DF2": 3.83, "RPBE": 2.98, "ωB97M-V": 4.17}, "agreement": "The 4 methods with dispersion agree on the sign, and span 0.46 eV, or 11% of r²SCAN+rVV10's value. RPBE, without dispersion, has the same sign as r²SCAN+rVV10."}], "states": {"about": "All of these are r²SCAN+rVV10's, unless a key names another method. An atom's number is its place in the cell, and a bonded neighbour is any atom within about 1.3 times the sum of the covalent radii. A slab's gap and edges are those of the whole thin slab at its k-points, surface states and underside included, so they aren't the material's own. Where a molecule has no bound empty level, its LUMO is a state of its box. The dipole is the whole cell's, and is positive where its positive end is on top. Numbers differ from state to state. Positions are those of the reacting atom, its ligands and their bonded neighbours, or of the atoms around a vacancy, with the vacuum along +z.", "each": [{"state": "the starting surface", "formula": "Mg₂₄Cl₄₈", "bonded_neighbours_Å": {"Mg24": "Cl66 2.39, Cl61 2.39, Cl48 2.44, Cl58 2.56, Cl59 2.56"}, "bonds_that_tie_it_to_the_surface_Å": {"Mg24": [2.39, 2.39, 2.44, 2.56, 2.56]}, "bader_charges_e": {"Mg24": 1.74}, "gap_eV": {"r²SCAN+rVV10": 6.11, "HSE06-D3(BJ)": 6.69}, "band_edges_from_the_vacuum_eV": {"r²SCAN+rVV10": {"highest_filled": -7.84, "lowest_empty": -1.73}, "HSE06-D3(BJ)": {"highest_filled": -8.43, "lowest_empty": -1.74}}, "dipole_e_Å": 0.01, "positions_Å": "Mg24 9.83 1.74 13.87; Cl48 9.98 1.96 11.45; Cl58 9.31 4.24 13.98; Cl59 12.34 2.24 13.98; Cl61 10.53 -0.49 14.39; Cl66 7.51 1.51 14.39"}, {"state": "the surface with 1 NH₂ on its Mg atom and 1 Cl fewer", "formula": "Mg₂₄NH₂Cl₄₇", "other_starts_relaxed_by_dft_lie_higher_by_eV": [0.23, 0.23], "bonded_neighbours_Å": {"Mg24": "N72 2.06, Cl65 2.41, Cl48 2.44, Cl60 2.59, Cl58 2.66"}, "bonds_that_tie_it_to_the_surface_Å": {"Mg24": [2.41, 2.44, 2.59, 2.66]}, "ligands'_bonds_to_metal_atoms_Å": ["NH₂: N72–Mg15 2.06, N72–Mg24 2.06"], "rise_from_its_starting_place_Å": -0.04, "bader_charges_e": {"Mg24": 1.73, "N72": -1.52, "sum over the ligands": -0.82}, "gap_eV": {"r²SCAN+rVV10": 5.52, "HSE06-D3(BJ)": 6.23}, "band_edges_from_the_vacuum_eV": {"r²SCAN+rVV10": {"highest_filled": -7.13, "lowest_empty": -1.61}, "HSE06-D3(BJ)": {"highest_filled": -7.85, "lowest_empty": -1.62}}, "dipole_e_Å": 0.14, "positions_Å": "Mg15 12.71 -0.25 13.84; Mg24 9.88 1.60 13.83; Cl48 10.00 1.96 11.42; Cl58 9.31 4.20 13.98; Cl60 12.38 2.30 13.97; Cl65 7.53 1.45 14.37; N72 10.68 -0.26 14.20; H73 10.47 -0.58 15.14; H74 10.22 -0.97 13.62"}, {"state": "NH₃", "formula": "NH₃", "bonded_neighbours_Å": {"H1": "N2 1.01"}, "bader_charges_e": {"H1": 0.35, "N2": -1.05}}, {"state": "HCl", "formula": "HCl", "bonded_neighbours_Å": {"H1": "Cl2 1.28"}, "bader_charges_e": {"H1": 0.29, "Cl2": -0.29}}, {"state": "the surface without its Mg atom and 2 Cl", "formula": "Mg₂₃Cl₄₆", "bonded_neighbours_Å": {"Cl46": "Mg20 2.39, Mg17 2.39", "Cl63": "Mg23 2.30, Mg17 2.50", "Cl57": "Mg15 2.29, Mg20 2.50", "Mg17": "Cl46 2.39, Cl63 2.50, Cl49 2.51, Cl56 2.58, Cl44 2.59, Cl32 2.61", "Mg23": "Cl63 2.30, Cl62 2.34, Cl56 2.39, Cl54 2.40", "Mg15": "Cl57 2.29, Cl59 2.34, Cl47 2.39, Cl58 2.40", "Cl56": "Mg23 2.39, Mg14 2.50, Mg17 2.58", "Mg14": "Cl44 2.46, Cl31 2.47, Cl40 2.47, Cl56 2.50, Cl41 2.53, Cl54 2.54"}, "gap_eV": {"r²SCAN+rVV10": 5.61, "HSE06-D3(BJ)": 6.21}, "dipole_e_Å": 0.23, "positions_Å": "Mg14 6.40 6.47 11.41; Mg15 13.34 -0.01 13.90; Mg17 9.42 4.27 11.63; Mg23 6.79 4.21 13.86; Cl46 9.98 1.95 11.47; Cl56 6.86 4.01 11.48; Cl57 12.39 2.07 14.11; Cl63 9.07 4.16 14.10"}, {"state": "MgCl(NH₂)", "formula": "MgNH₂Cl", "bonded_neighbours_Å": {"Mg1": "N3 1.87, Cl2 2.18"}, "bader_charges_e": {"Mg1": 1.71, "Cl2": -0.86, "N3": -1.55}, "homo_lumo_gap_eV": {"r²SCAN+rVV10": 4.06, "HSE06-D3(BJ)": 4.62}, "positions_Å": "Mg1 8.71 8.43 8.08; Cl2 10.80 8.85 8.51; N3 6.91 8.06 7.70; H4 6.19 8.74 7.49; H5 6.47 7.16 7.68"}, {"state": "MgCl₂", "formula": "MgCl₂", "bonded_neighbours_Å": {"Mg1": "Cl3 2.17, Cl2 2.17"}, "bader_charges_e": {"Mg1": 1.7, "Cl3": -0.85}}]}, "run_times": ["r²SCAN+rVV10 relaxation in our DFT code, with the learned potential PET-MAD choosing the steps, 6 runs (69 to 74 atoms): 32 to 525 s each on 16 vCPUs (AMD EPYC, Intel Xeon).", "r²SCAN+rVV10 single point in our DFT code, with a search for lower electronic states, 6 runs (69 to 74 atoms): 41 to 107 s each on 16 vCPUs (AMD EPYC, Intel Xeon).", "search for low forms with the learned potential PET-MAD and D3(BJ), 5 runs (69 to 74 atoms): 631 to 1,214 s each on 16 vCPUs (AMD EPYC, Intel Xeon).", "search for low forms with the learned potential PET-MAD and D3(BJ) (72 atoms): 711 s on 32 vCPUs (AMD EPYC).", "rev-vdW-DF2 single point in our DFT code, with a search for lower electronic states, 4 runs (69 to 74 atoms): 30 to 59 s each on 16 vCPUs (AMD EPYC).", "RPBE single point in our DFT code, with a search for lower electronic states, 4 runs (69 to 74 atoms): 20 to 26 s each on 16 vCPUs (AMD EPYC).", "HSE06-D3(BJ) single point in our DFT code, with a search for lower electronic states, 3 runs (69 to 72 atoms): 12 to 16 s each on one H200.", "ωB97M-V single point in our DFT code, with a search for lower electronic states, 3 runs (69 to 72 atoms): 26 to 29 s each on one H200.", "HSE06-D3(BJ) single point in our DFT code, with a search for lower electronic states (74 atoms): 13 s on one H100.", "ωB97M-V single point in our DFT code, with a search for lower electronic states (74 atoms): 29 s on one H100.", "search for a molecule's low forms with the learned potential OrbMol-v2, 4 runs (2 to 5 atoms): 8 to 19 s each on 8 vCPUs (AMD EPYC).", "r²SCAN+rVV10 relaxation of a molecule in our DFT code, with the learned potential OrbMol-v2 choosing the steps, 4 runs (2 to 5 atoms): 13 to 37 s each on 16 vCPUs (AMD EPYC, Intel Xeon).", "r²SCAN+rVV10 single point of a molecule in our DFT code, with a search for lower electronic states, 4 runs (2 to 5 atoms): 36 to 81 s each on 8 vCPUs (AMD EPYC, Intel Xeon).", "rev-vdW-DF2 single point of a molecule in our DFT code, with a search for lower electronic states, 4 runs (2 to 5 atoms): 21 to 53 s each on 8 vCPUs (AMD EPYC, Intel Xeon).", "RPBE single point of a molecule in our DFT code, with a search for lower electronic states, 4 runs (2 to 5 atoms): 9 to 30 s each on 8 vCPUs (AMD EPYC, Intel Xeon).", "HSE06-D3(BJ) single point of a molecule in our DFT code, with a search for lower electronic states, 4 runs (2 to 5 atoms): 17 to 55 s each on 8 vCPUs (AMD EPYC, Intel Xeon).", "ωB97M-V single point of a molecule in our DFT code, with a search for lower electronic states, 3 runs (2 to 4 atoms): 52 to 191 s each on 8 vCPUs (AMD EPYC, Intel Xeon).", "a run of our DFT code that needed more memory (5 atoms): 61 s on 8 vCPUs (AMD EPYC).", "ωB97M-V single point of a molecule in our DFT code, with a search for lower electronic states (5 atoms): 15 s on one H100.", "r²SCAN+rVV10 single point of the bulk crystal in our DFT code, with a search for lower electronic states (3 atoms): 4 s on 16 vCPUs (AMD EPYC).", "rev-vdW-DF2 single point of the bulk crystal in our DFT code, with a search for lower electronic states (3 atoms): 4 s on 16 vCPUs (AMD EPYC).", "RPBE single point of the bulk crystal in our DFT code, with a search for lower electronic states (3 atoms): 4 s on 16 vCPUs (AMD EPYC).", "HSE06-D3(BJ) single point of the bulk crystal in our DFT code, with a search for lower electronic states (3 atoms): 69 s on 16 vCPUs (AMD EPYC).", "ωB97M-V single point of the bulk crystal in our DFT code, with a search for lower electronic states (3 atoms): 16 s on one H200."]}